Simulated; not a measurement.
{"formula": "Sr2NF", "space_group": "R-3m", "property": "elastic stiffness", "method": {"name": "r²SCAN, from the stresses under strains of about 1% with the atoms relaxed, at 0 K", "program": "dft", "known_error": "In our tests of r²SCAN on semiconductors and insulators without moments, the bulk modulus was typically 6% from the measured one (167 crystals), and the shear modulus 4%, mostly too high (57)."}, "notes": ["The constants are the independent ones, in Voigt's notation, with x along a and y in the plane of a and b.", "The first three moduli are a polycrystal's, as Hill's means of Reuss's and Voigt's bounds, and they give the sound speeds and the Debye temperature. The hydrostatic bulk modulus is a single crystal's, in the limit of zero pressure. The minimum conductivity is Cahill's estimate of what vibrations alone would carry in the same solid fully disordered, at high temperature, and isn't the crystal's.", "An elastically stable crystal can still have unstable vibrations.", "The remaining notes are on the crystal's structure and ground state.", "The gap in r²SCAN is typically 20 to 30% too narrow, by our tests."], "structure": {"cell": {"a": 3.772, "c": 18.341}, "sites": [["Sr", "6c", 0, 0, 0.2588], ["N", "3a", 0, 0, 0], ["F", "3b", 0, 0, 0.5]], "relaxed_in": "r²SCAN", "starting_structure": "a calculated one from the Alexandria database"}, "values": {"bulk_modulus_GPa": 60.9, "shear_modulus_GPa": 37.9, "young_modulus_GPa": 94.2, "poisson_ratio": 0.24, "elastically_stable": true, "elastic_constants_GPa": {"C11": 130, "C12": 35.9, "C13": 34.2, "C33": 88.3, "C44": 32.2, "C14": -1.5}, "density_g_per_cm3": 4.59, "hydrostatic_bulk_modulus_GPa": 59.9, "bulk_modulus_bounds_GPa": [59.9, 62.0], "shear_modulus_bounds_GPa": [37.1, 38.7], "universal_anisotropy_index": 0.24, "bulk_over_shear_modulus": 1.61, "young_moduli_along_x_y_z_GPa": [113, 113, 74.2], "linear_compressibilities_along_x_y_z_per_TPa": [4.38, 4.38, 7.93], "longitudinal_sound_speed_km_per_s": 4.93, "transverse_sound_speed_km_per_s": 2.87, "mean_sound_speed_km_per_s": 3.19, "debye_temperature_K": 357, "minimum_lattice_thermal_conductivity_W_per_m_K": 0.84}, "ground_state": {"method": "r²SCAN", "program": "dft", "energy_above_hull_meV_per_atom": 0, "magnetic_order": "none"}, "run_times": {"this_property": ["r²SCAN relaxation in a fixed cell for the elastic constants, 5 runs (4 atoms, 256 k-points): from 6 s (2 steps) to 12 s (3 steps) on 4 vCPUs (AMD EPYC), summing to 50 s."]}}